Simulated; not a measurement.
{"material": "Pm-3m SmRh(110) on Pm-3m FeCo(110)", "family": "joints between two conductors", "design": {"substrate": "FeCo", "film": "SmRh", "fit": 1}, "method": "One abrupt interface between two stoichiometric slabs in vacuum, at 0 K, with the film strained to the substrate. Indices are on the axes of each space group's standard setting. Each crystal was relaxed beforehand in r²SCAN+rVV10 in VASP. The learned potential PET-MAD ranked its faces and endings, and with D3 chose the arrangement, and but for magnetic metals and some other magnets set the film's thinning and inner displacements and each slab's far face, which DFT holds as they are. r²SCAN+rVV10 in our DFT code (PAW, 480 eV, dipole correction) relaxed up to 6 Å on each side of the interface, and the same atoms of each slab alone, for up to three pairs of endings. The values are those of the pair with the highest work of separation less the cost of its two cuts, which is the potential's less what the bare slabs gain in DFT.", "check_against_measurements": {"summary": "The works were compared with published values for 30 pairs. The 6 pairs of solid elements, whose values rest on estimated surface energies, were 0.27 J/m² off (root mean square), but the 24 of a metal on a carbide, nitride or boride, mostly measured as liquid drops and then raised by 28% (the median by which the solid metals' calculated surface energies exceed their liquids' measured surface tensions), were 1.3 J/m² too high on average, and their differences hardly beat predicting none (1.15 against 1.26 J/m²). The work functions of 41 faces, nearly all of elements, were 0.31 eV off, and 0.11 eV too low on average. Works between other compounds, and the distance, are unchecked. About a fifth of the library was added after this comparison: most of its magnets, ordered alloys and semimetals, every crystal of over 24 atoms, and those with Pr, Nd or a noble gas.", "properties": {"work of separation": {"bar": "missed, with an error in a change of 1.18 J/m², against a bar of 0.45 and 1.44 for predicting no change", "least_change_taken_as_resolved": "1.45 J/m²"}, "contact potential": {"bar": "missed, with an error in a change of 0.41 eV, against a bar of 0.30 and 0.82 for predicting no change", "least_change_taken_as_resolved": "0.45 eV"}}}, "warnings": ["The 4f electrons of Sm are held in the core, as for a trivalent atom, by pslibrary's PAW files with an added f projector that was set by agreement with VASP.", "Nothing tests how far the two crystals would react in time, or whether this interface could be grown. Other faces, endings or oxygen contents can give very different values."], "caution": "Some of these results are doubtful; see the notes after them.", "substrate": {"formula": "FeCo", "space_group": "Pm-3m", "lattice_lengths_A": [2.828, 2.828, 2.828], "face": "(110)", "cells_in_the_ending": 1, "outer_planes_before_relaxing": "FeCo, FeCo at 2.0 Å", "on_the_relaxed_bare_face": "each element's outermost atom lies at a depth of 0.0 Å for Fe and 0.1 Å for Co", "bare_work_function_eV": 5.03}, "film": {"formula": "SmRh", "space_group": "Pm-3m", "lattice_lengths_A": [3.468, 3.468, 3.468], "face": "(110)", "cells_in_the_ending": 1, "outer_planes_before_relaxing": "SmRh, SmRh at 2.5 Å", "on_the_relaxed_bare_face": "each element's outermost atom lies at a depth of 0.0 Å for Sm and 0.4 Å for Rh", "note": "The lattice lengths are the unstrained crystal's, and the bare levels the strained film's.", "bare_work_function_eV": 3.41}, "fit": "2 cells of SmRh(110) on 3 of FeCo(110), with [1-10] along [1-11], in 33.9 Å² and 56 atoms; the film is strained by −0.1% and −0.1% in the plane and +0.3% along its normal", "values": {"work_of_separation_J_per_m2": 3.12, "shortest_distance_across_A": 2.62, "contact_potential_eV": -1.62}, "standard_errors": {}, "definitions": {"work_of_separation_J_per_m2": "The energy to part the interface into two relaxed slabs, with the film still strained.", "shortest_distance_across_A": "The shortest distance between an atom of the substrate and one of the film.", "contact_potential_eV": "The film's work function less the substrate's, on the bare faces that join."}, "search": ["the learned potential PET-MAD, with D3's dispersion, relaxed 32 placings, and has a work of separation of 3.46 J/m² for this one", "FeCo ends, before relaxing and in one cell of its face, in FeCo, FeCo at 2.0 Å", "SmRh ends, before relaxing and in one cell of its face, in SmRh, SmRh at 2.5 Å", "the potential has no spin, and was given Cr in place of Fe, Ni in place of Co and Y in place of Sm", "in the search, ferromagnetic FeCo kept its bulk's structure throughout"], "other_endings": [], "bonding": "shortest distance across 2.62 Å (Sm–Co, the film's atom first); contacts within 1.17 times their covalent radii and 0.7 Å of both atoms' shortest: Sm–Co 8.8 per nm² at 2.62–3.21 Å, Rh–Co 5.9 per nm² at 2.63–2.64 Å, Rh–Fe 11.8 per nm² at 2.71–2.88 Å, Sm–Fe 14.7 per nm² at 2.86–3.29 Å", "structure": {"cell_A": [[2.828, 3.999, 0.0], [-5.656, 3.999, 0.0], [0.0, 0.0, 35.84]], "symbols": "Fe Co Fe Co Fe Co Fe Co Fe Co Fe Co Fe Co Fe Co Fe Co Fe Co Fe Co Fe Co Fe Co Fe Co Fe Co Fe Co Fe Co Fe Co Sm Rh Sm Rh Sm Rh Sm Rh Sm Rh Sm Rh Sm Rh Sm Rh Sm Rh Sm Rh", "substrate_atoms": 36, "positions_from_the_learned_potential_A": [[-2.83, 6.0, 7.0], [-1.41, 4.0, 7.0], [-2.83, 4.0, 9.0], [-1.41, 6.0, 9.0], [-2.83, 6.0, 11.0], [-1.41, 4.0, 11.0], [-2.83, 4.0, 13.0], [-1.41, 6.0, 13.0], [-2.83, 6.0, 15.0], [-1.41, 4.0, 15.0], [-2.83, 4.0, 17.0], [-1.41, 6.0, 17.0], [0.0, 2.0, 7.0], [-4.24, 4.0, 7.0], [0.0, 0.0, 9.0], [1.41, 2.0, 9.0], [0.0, 2.0, 11.0], [-4.24, 4.0, 11.0], [0.0, 0.0, 13.0], [1.41, 2.0, 13.0], [0.0, 2.0, 15.0], [-4.24, 4.0, 15.0], [0.0, 0.0, 17.0], [1.41, 2.0, 17.0], [-0.0, 6.0, 7.0], [1.41, 4.0, 7.0], [0.0, 4.0, 9.0], [-1.41, 2.0, 9.0], [-0.0, 6.0, 11.0], [1.41, 4.0, 11.0], [0.0, 4.0, 13.0], [-1.41, 2.0, 13.0], [-0.0, 6.0, 15.0], [1.41, 4.0, 15.0], [0.0, 4.0, 17.0], [-1.41, 2.0, 17.0], [-1.58, 6.02, 28.84], [-4.41, 5.02, 28.6], [-3.0, 4.02, 26.43], [-3.0, 7.02, 26.52], [-1.58, 6.02, 24.08], [-4.41, 5.02, 24.08], [-3.02, 4.04, 21.73], [-2.99, 7.03, 21.77], [-1.57, 6.01, 19.44], [-4.49, 4.88, 19.26], [1.24, 4.03, 28.84], [-1.59, 3.02, 28.6], [-0.17, 2.02, 26.43], [-0.17, 5.02, 26.52], [1.24, 4.02, 24.08], [-1.58, 3.02, 24.08], [-0.19, 2.04, 21.72], [-0.18, 5.02, 21.77], [1.27, 4.0, 19.45], [-1.5, 3.12, 19.28]], "relaxed_positions_A": [[-2.83, 6.0, 7.0], [-1.41, 4.0, 7.0], [-2.83, 4.0, 9.0], [-1.41, 6.0, 9.0], [-2.83, 6.0, 11.0], [-1.41, 4.0, 11.0], [-2.83, 4.0, 13.0], [-1.41, 6.0, 12.98], [-2.85, 6.0, 14.98], [-1.43, 3.99, 14.99], [-2.84, 3.99, 17.2], [-1.41, 6.0, 16.75], [0.0, 2.0, 7.0], [-4.24, 4.0, 7.0], [0.0, 0.0, 9.0], [1.41, 2.0, 9.0], [0.0, 2.0, 11.0], [-4.24, 4.0, 11.0], [0.0, 0.0, 13.01], [1.4, 2.0, 12.99], [0.0, 1.99, 15.04], [-4.23, 4.01, 14.99], [0.06, 0.03, 17.03], [1.47, 2.06, 16.98], [0.0, 6.0, 7.0], [1.41, 4.0, 7.0], [0.0, 4.0, 9.0], [-1.41, 2.0, 9.0], [0.0, 6.0, 11.0], [1.41, 4.0, 11.0], [-0.0, 4.0, 13.01], [-1.41, 2.0, 12.99], [0.03, 6.0, 14.97], [1.41, 4.0, 15.0], [-0.08, 3.98, 16.98], [-1.47, 1.95, 16.96], [-1.54, 6.07, 29.04], [-4.38, 5.06, 28.8], [-2.96, 4.06, 26.64], [-2.96, 7.06, 26.72], [-1.55, 6.06, 24.29], [-4.37, 5.07, 24.29], [-2.97, 4.07, 21.8], [-2.94, 7.06, 21.86], [-1.55, 6.05, 19.36], [-4.47, 4.98, 19.36], [1.28, 4.07, 29.04], [-1.55, 3.06, 28.8], [-0.13, 2.06, 26.64], [-0.13, 5.06, 26.72], [1.28, 4.07, 24.29], [-1.55, 3.07, 24.29], [-0.14, 2.07, 21.86], [-0.16, 5.07, 21.86], [1.29, 4.05, 19.49], [-1.44, 3.1, 19.34]], "largest_force_eV_per_A": 0.072}, "notes_on_the_results": {"known_limit": "Where our DFT code holds a lanthanide's 4f shell in the core, it uses pslibrary's PAW files with an added f projector. That projector was set by agreement with VASP, so a repeat in VASP isn't wholly independent. "}, "run_times": ["structure search with the learned potential PET-MAD and D3 (56 atoms): 59 s on 16 vCPUs (Intel Xeon).", "r²SCAN+rVV10 relaxation of a slab in our DFT code (56 atoms): 2,059 s on 16 vCPUs (Intel Xeon).", "r²SCAN+rVV10 single point of a slab in our DFT code, 3 runs (20 to 56 atoms): 29 to 575 s each on 16 vCPUs (AMD EPYC, Intel Xeon).", "r²SCAN+rVV10 relaxation of a slab in our DFT code, 2 runs (20 to 36 atoms): 46 to 101 s each on 16 vCPUs (AMD EPYC, Intel Xeon)."]}